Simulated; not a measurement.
{"material": "amorphous Ge₆₃Ta₃₂Ti₅ oxide", "family": "optical oxide films and glasses", "design": {"base": "Ge", "second": "Ti", "second_percent": 5, "third": "Ta", "third_percent": 32, "fourth": null, "fourth_percent": 0}, "nominal_atomic_percent": {"Ge": 19.94, "O": 68.35, "Ta": 10.13, "Ti": 1.58}, "method": "One cell of this glass, which learned potentials quenched from the melt and DFT then relaxed. One cell's values scatter about the glass's. Springs kept the hot anions from pairing. So fast a quench leaves more disorder than a real glass has, and the composition may really crystallise or unmix. VASP then calculated the cells in r²SCAN+rVV10 at one k-point, without spin. A cell counts as relaxed if no force is over 0.15 eV/Å. A learned potential proposes how the ions follow a strain or a field, and directions in which it slides are pinned. That can leave one cell's modulus a fifth too high. The moduli are Voigt's averages, an upper bound. Neighbours are counted within 1.32 times the cation's usual distance to its three nearest anions, and their means are over the cations. The mean bond length averages each kind of bond's median. The formation energy is from the elements' crystals and molecules, whose runs had their own cutoff and k-meshes, with no correction. The electrons' responses are plain r²SCAN's. The spectrum is of independent electrons on a finer mesh, with the empty bands raised by HSE06's shift. Tauc's line is fitted where α is 30,000 to 200,000 per cm, and no gap is given where it ends well below the cells' lowest transitions. The index is at 633 nm, from ε∞ in a finite field, with that spectrum's dispersion.", "check_against_measurements": {"summary": "Against measurements on dense films and bulk glasses of oxides and oxynitrides, this method's mean error, and its root-mean-square error in a change, were: density 1% low and 5% (45 cases); Young's modulus 18% low and 21% (29 cases); index 1% high and 3% (34 cases); dielectric constant κ 3% low and 37% (76 cases); Tauc gap 13% low and 23% (31 cases, and 1 with no value). Over amorphous materials of all sorts, they were 1% high and 2% for 50 bond lengths, and 1% high and 13% for 53 coordination numbers. No formation energy or thermal conductivity was compared.", "properties": {"density": {"bar": "met", "least_change_taken_as_resolved": "12%"}, "Young's modulus": {"bar": "missed, with an error in a change of 21% (23% among films), against a bar of 11% and 64% for predicting no change", "least_change_taken_as_resolved": "26%"}, "refractive index": {"bar": "missed, with an error in a change of 4.1% among films, against a bar of 3.5% and 19% for predicting no change", "least_change_taken_as_resolved": "7%"}, "dielectric constant κ": {"bar": "missed, with an error in a change of 37% (45% among films), against a bar of 15% and 90% for predicting no change", "least_change_taken_as_resolved": "57%"}, "Tauc gap": {"bar": "missed, with an error in a change of 23%, against a bar of 9% and 39% for predicting no change", "least_change_taken_as_resolved": "26%"}, "mean bond length": {"bar": "missed, with an error in a change of 2.7% among films, against a bar of 2% and 22% for predicting no change", "least_change_taken_as_resolved": "4%"}, "mean coordination number": {"bar": "missed, with an error in a change of 13% (15% among films), against a bar of 10% and 69% for predicting no change", "least_change_taken_as_resolved": "17%"}}}, "atoms_in_the_cell": {"Ge": 20, "O": 69, "Ta": 10, "Ti": 2}, "density_g_per_cm3": 5.135, "youngs_modulus_gpa": 69.171, "mean_coordination": 4.594, "mean_bond_length_angstrom": 1.833, "formation_energy_ev_per_atom": -2.254, "static_dielectric_constant": 10.427, "refractive_index": 1.854, "tauc_gap_ev": 4.843, "bulk_modulus_gpa": 42.764, "shear_modulus_gpa": 28.109, "electronic_dielectric_constant": 3.332, "hse06_gap_between_levels_at_gamma_ev": 4.54, "failures": [], "structure_from_the_learned_potential": {"cubic_cell_side_angstrom": 11.373, "positions_angstrom": {"Ge": [[0.919, 5.608, 2.477], [4.72, 4.412, 2.052], [5.371, 3.168, 4.866], [0.857, 2.895, 3.607], [5.288, 9.31, 10.882], [0.608, 1.016, 7.171], [3.753, 6.266, 10.972], [7.974, 8.555, 2.741], [6.079, 2.188, 0.494], [9.046, 0.304, 5.394], [3.719, 10.331, 1.981], [8.629, 9.359, 11.103], [1.212, 6.828, 9.274], [8.061, 3.162, 9.643], [7.372, 5.865, 1.255], [3.287, 6.513, 6.97], [8.095, 8.368, 7.297], [1.691, 11.09, 10.808], [5.977, 10.539, 6.354], [11.329, 9.861, 5.36]], "O": [[8.832, 9.639, 1.491], [2.672, 0.8, 9.848], [4.384, 10.221, 9.742], [1.616, 10.113, 4.575], [10.759, 5.697, 3.308], [7.013, 9.519, 10.502], [7.319, 11.349, 5.638], [9.08, 4.611, 9.417], [6.656, 3.822, 8.767], [0.527, 2.739, 7.326], [0.312, 0.682, 11.246], [2.378, 10.401, 0.88], [4.492, 1.715, 5.295], [6.544, 1.202, 1.876], [9.121, 9.557, 8.022], [0.711, 5.188, 8.887], [6.538, 8.907, 6.75], [7.75, 7.133, 8.526], [11.08, 7.711, 9.132], [9.148, 7.453, 6.283], [3.505, 8.933, 3.036], [6.841, 5.948, 10.902], [9.179, 7.722, 10.946], [0.153, 2.625, 2.03], [9.815, 10.344, 10.319], [6.976, 2.919, 4.312], [4.85, 6.217, 7.603], [9.022, 3.413, 2.572], [8.904, 0.654, 0.652], [9.005, 0.925, 3.617], [11.017, 0.348, 5.804], [3.79, 5.671, 1.284], [4.445, 10.41, 5.524], [2.107, 6.855, 10.772], [11.166, 0.303, 8.58], [2.263, 7.463, 8.007], [5.4, 4.033, 6.349], [0.193, 8.105, 4.71], [2.235, 0.496, 6.747], [3.7, 0.246, 3.107], [0.37, 9.483, 7.027], [8.748, 1.646, 9.241], [5.198, 10.083, 1.089], [8.994, 5.411, 0.778], [3.07, 7.259, 5.378], [7.397, 3.171, 11.306], [1.855, 1.7, 4.325], [6.995, 7.515, 1.736], [10.131, 2.825, 11.055], [8.946, 1.969, 5.982], [5.537, 0.163, 7.735], [10.843, 3.138, 4.61], [1.152, 9.732, 9.862], [11.365, 5.636, 6.109], [5.647, 1.178, 10.513], [7.197, 10.043, 3.221], [4.172, 4.996, 9.86], [1.679, 7.146, 2.636], [8.933, 7.531, 3.668], [4.643, 3.026, 0.977], [1.806, 4.376, 3.347], [4.19, 2.551, 8.448], [4.359, 4.01, 3.694], [6.432, 4.819, 2.219], [0.355, 5.088, 0.915], [2.694, 4.821, 6.97], [4.808, 7.653, 10.917], [8.85, 4.977, 5.109], [9.6, 10.006, 4.944]], "Ta": [[8.419, 6.274, 9.997], [3.174, 0.451, 4.978], [2.147, 8.228, 4.095], [10.275, 3.825, 1.202], [10.057, 6.481, 4.94], [4.953, 4.278, 8.181], [10.973, 9.615, 8.715], [8.893, 3.206, 4.494], [8.039, 0.149, 2.224], [4.449, 0.75, 9.146]], "Ti": [[0.881, 4.504, 7.233], [10.054, 0.979, 10.527]]}}, "structure_relaxed_by_dft": {"cubic_cell_side_angstrom": 11.299, "positions_angstrom": {"Ge": [[0.998, 5.613, 2.356], [4.585, 4.33, 2.046], [5.367, 3.155, 4.877], [0.92, 2.926, 3.59], [5.22, 9.251, 10.768], [0.671, 1.002, 7.141], [3.655, 6.234, 10.936], [7.859, 8.478, 2.75], [5.948, 2.154, 0.478], [9.025, 0.305, 5.383], [3.778, 10.297, 1.961], [8.507, 9.298, 11.015], [1.141, 6.81, 9.222], [7.982, 3.112, 9.591], [7.259, 5.802, 1.206], [3.3, 6.526, 6.97], [8.075, 8.304, 7.185], [1.659, 10.981, 10.768], [5.951, 10.434, 6.282], [0.006, 9.799, 5.304]], "O": [[8.623, 9.597, 1.476], [2.571, 0.808, 9.789], [4.225, 10.117, 9.67], [1.68, 10.072, 4.53], [10.747, 5.631, 3.196], [6.927, 9.407, 10.306], [7.3, 0.01, 5.666], [9.025, 4.544, 9.345], [6.576, 3.765, 8.719], [0.608, 2.719, 7.303], [0.265, 0.612, 11.26], [2.399, 10.302, 0.899], [4.563, 1.664, 5.323], [6.401, 1.222, 1.911], [9.035, 9.547, 7.914], [0.68, 5.16, 8.822], [6.514, 8.783, 6.591], [7.751, 7.079, 8.423], [10.905, 7.646, 9.064], [9.19, 7.427, 6.204], [3.612, 8.899, 3.021], [6.776, 5.922, 10.768], [9.093, 7.667, 10.948], [0.211, 2.649, 2.015], [9.706, 10.279, 10.244], [6.972, 2.931, 4.326], [4.855, 6.25, 7.645], [8.995, 3.387, 2.574], [8.765, 0.66, 0.69], [8.917, 0.94, 3.619], [11.015, 0.35, 5.754], [3.63, 5.6, 1.312], [4.431, 10.28, 5.43], [2.023, 6.853, 10.729], [11.122, 0.299, 8.535], [2.222, 7.452, 7.976], [5.349, 4.097, 6.31], [0.262, 8.06, 4.638], [2.314, 0.467, 6.764], [3.716, 0.307, 3.066], [0.387, 9.404, 6.978], [8.669, 1.583, 9.202], [5.252, 10.081, 1.04], [8.902, 5.357, 0.759], [3.115, 7.197, 5.346], [7.292, 3.126, 11.247], [1.917, 1.749, 4.35], [6.865, 7.427, 1.767], [10.046, 2.803, 11.009], [8.956, 1.968, 5.998], [5.46, 0.073, 7.683], [10.843, 3.133, 4.616], [1.108, 9.613, 9.834], [0.118, 5.622, 6.008], [5.532, 1.14, 10.415], [7.096, 9.96, 3.3], [4.082, 4.961, 9.832], [1.715, 7.169, 2.564], [8.936, 7.472, 3.571], [4.479, 2.962, 0.945], [1.875, 4.399, 3.278], [4.105, 2.533, 8.35], [4.316, 3.934, 3.707], [6.313, 4.71, 2.122], [0.39, 5.083, 0.811], [2.75, 4.809, 6.997], [4.728, 7.606, 10.981], [8.86, 4.975, 5.077], [9.575, 9.943, 4.881]], "Ta": [[8.396, 6.229, 9.915], [3.203, 0.446, 4.947], [2.226, 8.191, 4.05], [10.231, 3.843, 1.205], [10.083, 6.452, 4.852], [4.876, 4.273, 8.149], [10.872, 9.577, 8.65], [8.89, 3.188, 4.494], [7.89, 0.152, 2.263], [4.329, 0.73, 9.033]], "Ti": [[0.924, 4.481, 7.178], [9.942, 0.967, 10.534]]}}, "run_times": ["melt and quench on the learned potential PET-MAD-S 1.6 (with VASP's single points, to correct its pressure), 6 runs (98 to 101 atoms): 7,853 to 17,191 s each on 4 vCPUs (AMD EPYC).", "r²SCAN+rVV10 relaxation in VASP, 6 runs (98 to 101 atoms): 694 to 2,454 s each on 16 vCPUs (AMD EPYC, Intel Xeon).", "r²SCAN response to a field in VASP, 4 runs (98 to 101 atoms): 1,497 to 4,153 s each on 16 vCPUs (AMD EPYC, Intel Xeon).", "r²SCAN+rVV10 force constants in VASP, 4 runs (98 to 101 atoms): 882 to 3,541 s each on 16 vCPUs (AMD EPYC, Intel Xeon).", "r²SCAN+rVV10 elastic constants in VASP, 6 runs (98 to 101 atoms): 1,553 to 3,045 s each on 16 vCPUs (AMD EPYC, Intel Xeon).", "HSE06 levels in VASP, 4 runs (98 to 101 atoms): 243 to 413 s each on 16 vCPUs (AMD EPYC, Intel Xeon).", "r²SCAN optical spectrum in VASP, 4 runs (98 to 101 atoms): 1,001 to 2,341 s each on 16 vCPUs (AMD EPYC, Intel Xeon).", "r²SCAN response to a field in VASP (again, by damped steps, as the Born charges had missed their sum rule) (101 atoms): 4,518 s on 16 vCPUs (Intel Xeon)."]}